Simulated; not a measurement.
{"formula": "CuNiTe", "space_group": "F-43m", "property": "optical response and colour of a metal", "method": {"name": "r²SCAN", "program": "dft", "known_error": "In our tests on 21 metals, its reflectance near 633 nm missed the measured one by 4 percentage points in the median, but by 19 to 28 in copper, TiN and AuAl₂, and in an earlier test by 38 in VN."}, "notes": ["The spectrum is that of independent particles, without local fields or spin–orbit coupling. The free electrons' damping isn't calculated, but taken as 0.1 eV. The transitions between bands are smeared by 0.1 eV, and their lifetimes, which would smooth peaks and dips, are left out.", "A reflectance is a flat surface's at normal incidence, and the colour is that of its mirror reflection in daylight. They and ε are means over polarisations. The film is free-standing and has that mean ε, and the sunlight is AM1.5G. The sphere is far smaller than the wavelength, and a value for a range is a mean over photon energy.", "r²SCAN puts the filled d bands of Cu too high, so any transitions from them begin too low, in a true metal by some tenths of an eV.", "The lowest plasmon is taken as the first energy at which ε₁ rises through zero with an ε₂ under 2, or under 5 if that zero is sharp. The strongest peak of energy loss can lie far higher. Over 8 eV ε₁ often grazes zero, so the plasmon can be many eV wide, and another zero could have counted. Its energy hasn't been tested against measurement."], "values": {"unscreened_plasma_energy_of_free_electrons_eV": 5.64, "lowest_plasmon_eV": 17.12, "interband_onset_eV": null, "reflectance_percent": {"450 nm": 50, "550 nm": 35, "633 nm": 32, "650 nm": 31}, "permittivity_at_633_nm": {"ε1": 6.3, "ε2": 8.1}, "interband_ε2": {"0.5 eV": 29, "0.75 eV": 9.0, "1 eV": 4.1, "1.25 eV": 2.8, "1.5 eV": 3.8, "2 eV": 8.4, "3 eV": 16, "5 eV": 8.2}, "colour_CIELAB": {"L*": 66, "a*": 6, "b*": -15, "C*": 16}, "sunlight_absorbed_by_an_opaque_piece_percent": 47, "daylight_through_a_10_nm_film_percent": 41, "absorption_of_a_small_sphere_in_water_um2_per_um3": {"400 to 700 nm": 12, "700 to 1350 nm": 14}, "mean_interband_ε2_from_800_to_2500_nm": 7.4}, "structure": {"cell": {"a": 5.826}, "sites": [["Cu", "4a", 0, 0, 0], ["Ni", "4c", 0.25, 0.25, 0.25], ["Te", "4b", 0.5, 0.5, 0.5]], "relaxed_in": "r²SCAN", "starting_structure": "a calculated one from the Open Quantum Materials Database"}, "ground_state": {"method": "r²SCAN", "program": "dft", "energy_above_hull_meV_per_atom": 63, "magnetic_order": "none"}, "notes_on_the_results": {"notes": ["The mean ε₁ first rises through zero at 1.51 eV, but with an ε₂ of 4.8 that is too damped to count as a plasmon. With such a loss a zero counts only if its width is under a fifth of its energy, and this one's width is 0.35 eV. The lowest zero that is sharp, or has little loss, is the plasmon at 17.12 eV.", "Up to 8 eV, the mean ε₂ of the transitions between bands has local peaks of 24 at 2.8 eV, 10 at 4.5 eV and 8.9 at 7.2 eV. It is already over 1 at 0.3 eV, the lowest energy that is looked at, so no onset is given. A clear window, in which it stays under 1 just above the plasmon, is looked for only where the plasmon lies under 5 eV.", "Between 0.5 and 5 eV, a small sphere of it in water absorbs with its most prominent peak at 1.40 eV, where its cross-section for each volume is 35 μm² per μm³ and ε is −3.5 + 4.3i. By 5 eV that cross-section has risen further, to 60. The sphere's plasmon needs ε₁ near −3.5 and a small ε₂."]}, "run_times": {"this_property": ["r²SCAN single point with independent-particle optics (3 atoms, 11×11×11 k-mesh, 48 bands, k·p interpolation between the k-points): 21 s on 4 vCPUs (AMD EPYC)."]}}